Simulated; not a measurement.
{"material": "amorphous Nd₂O₃ on monolayer MoTe₂", "family": "amorphous insulators on monolayer channels", "design": {"channel": "MoTe2", "host": "Nd", "guest": null, "share": 0.5, "nitrogen": 0}, "what": "one periodic stack of amorphous Nd₂O₃ and monolayer MoTe₂, with two interfaces", "formula": "Mo12Nd50H8O79Te24", "method": "A stack is periodic, with one perfect trigonal prismatic sheet of 12 formula units between the two faces of a film of the insulator. The film was melted and quenched alone by the learned potential PET-MAD, with every mass set to 25 u, and four hydrogens on each face, which extra anions balance (two H₂O in an oxide). Restraints kept it within 21 Å, the anions apart, and each hydrogen on an anion near its face. That potential, with D3's dispersion, laid the sheet on the film and set the stack's height. Then r²SCAN+rVV10 relaxed its atoms for up to about eight steps at Γ, and r²SCAN at one other k-point lined up the sheet and the film's middle by the potentials at their atoms. The insulator's edges are medians over 6 cells of the glass alone, which PET-MAD quenched and r²SCAN relaxed. They are from PBE0 with 1/ε∞ of exact exchange, in one snapshot of PET-MAD's zero-point and 300 K vibrations. The sheet is cut from the 2H crystal, as r²SCAN+rVV10 relaxes that. Its edges are the free sheet's in HSE06, each moved as spin–orbit coupling moves r²SCAN's. The code is our DFT code, but for the crystal, the spin–orbit shifts and the glass's ε∞, which are VASP's.", "check_against_measurements": {"summary": "This method failed its check, against 20 barriers for holes by photoemission on MoS₂ and WS₂ of one or more layers. A change of insulator was 1.31 eV off (root mean square), where 0.5 was allowed and predicting no change gives 1.28. The values were 1.0 eV off, and the worst, one each of TiO₂ and ZnO, 2.5 eV. Three changes of channel on silica were 0.95 eV off, against 0.57. Six conduction edges by internal photoemission were from 0.4 eV too low to 1.4 eV too high. These figures are from before hydrogen was tethered to the anions in the melt. The channel's gap, which the barrier for electrons subtracts, is unchecked, as are the density, the permittivity and the bonds.", "properties": {}}, "known_limit": "Where our DFT code holds a lanthanide's 4f shell in the core, it uses pslibrary's PAW files with an added f projector. That projector was set by agreement with VASP, so a repeat in VASP isn't wholly independent.", "caveats": ["The barriers rest on the dipoles of the film's faces, which the potential and the assumed amount of hydrogen set, and the standard errors leave that out. The potential feels no long-range field, and nothing keeps a film unpolarised. So a stack's barriers are for the film's middle, between faces whose own can differ by 2 eV. An insulator that is grown on a sheet may meet it quite differently, and its screening of the sheet's gap isn't included.", "A stack has a gap if r²SCAN gives it over 0.3 eV at its one k-point. The others are averaged in, and the mean is unsound if they are the majority.", "The learned potential treated Nd as La. DFT has Nd with its 4f shell in the core, so the edges leave out any 4f levels.", "By our own rule, a cell is partly crystallised if its cations' strongest Bragg peak is over half a perfect crystal's. Glassy ones have 0.15 to 0.4 of it, and some lie between.", "The hybrid's gaps of these glasses can miss those of real films by about 2 eV either way. Silica's is 9.9 eV against a measured 8.9 (Afanas'ev and Stesmans, 2000).", "The quick quench leaves defects in some films, such as molecules of water, or silicon with under four anions."], "this_stack": {"electron_barrier_ev": 3.379, "hole_barrier_ev": 0.201, "r2scan_gap_at_one_k_point_ev": 0.154}, "mean_of_all_stacks": {"electron_barrier_ev": 2.948, "hole_barrier_ev": 0.632, "percent_with_a_gap": 93.75}, "partly_crystallised": false, "strongest_bragg_peak_of_the_cations": 0.357, "closest_pair_across_without_hydrogen": {"atoms": "Te–O", "angstrom": 3.07}, "hydrogens_on_no_anion": 0, "quench_ps": 15.9, "structure_from_learned_potential": {"lattice_angstrom": [[12.271, 0.0, 0.0], [-6.135, 10.627, 0.0], [0.0, 0.0, 25.874]], "sites_fractional": [["Mo", 0.1571, 0.6659, 0.064], ["Te", 0.8248, 0.3326, 0.9922], ["Te", 0.8228, 0.3338, 0.1322], ["Mo", 0.3249, 0.9996, 0.0627], ["Te", 0.9922, 0.6654, 0.994], ["Te", 0.9887, 0.6672, 0.1309], ["Mo", 0.1581, 0.1676, 0.062], ["Te", 0.8261, 0.8349, 0.9892], ["Te", 0.8263, 0.8348, 0.1293], ["Mo", 0.3247, 0.4982, 0.0622], ["Te", 0.9907, 0.1669, 0.9922], ["Te", 0.9863, 0.1626, 0.1298], ["Mo", 0.4897, 0.835, 0.0615], ["Te", 0.1556, 0.4969, 0.9959], ["Te", 0.1569, 0.4973, 0.1318], ["Mo", 0.4889, 0.3344, 0.0624], ["Te", 0.1608, 0.002, 0.9923], ["Te", 0.1569, 0.9997, 0.1311], ["Mo", 0.6628, 0.6694, 0.0598], ["Te", 0.3231, 0.3325, 0.992], ["Te", 0.3237, 0.3333, 0.1324], ["Mo", 0.8215, 0.9975, 0.0599], ["Te", 0.4908, 0.667, 0.9919], ["Te", 0.4973, 0.6703, 0.1275], ["Mo", 0.6581, 0.1687, 0.0621], ["Te", 0.3197, 0.8291, 0.9938], ["Te", 0.3248, 0.833, 0.1328], ["Mo", 0.8231, 0.4983, 0.0622], ["Te", 0.4905, 0.1683, 0.9934], ["Te", 0.491, 0.1686, 0.1315], ["Mo", 0.9916, 0.8352, 0.0608], ["Te", 0.6573, 0.4983, 0.9926], ["Te", 0.657, 0.5022, 0.131], ["Mo", 0.987, 0.3308, 0.063], ["Te", 0.6532, 0.0004, 0.9924], ["Te", 0.6582, 0.0005, 0.1304], ["O", 0.4345, 0.667, 0.8335], ["O", 0.4435, 0.1154, 0.7879], ["O", 0.7209, 0.2996, 0.616], ["O", 0.0202, 0.8043, 0.2587], ["O", 0.655, 0.7654, 0.7089], ["Nd", 0.7093, 0.494, 0.6], ["Nd", 0.6549, 0.4478, 0.855], ["Nd", 0.9763, 0.4648, 0.6086], ["O", 0.6392, 0.0699, 0.5101], ["O", 0.0916, 0.0497, 0.6018], ["Nd", 0.3791, 0.2082, 0.3408], ["O", 0.4606, 0.7175, 0.5524], ["O", 0.9856, 0.8964, 0.4228], ["O", 0.9038, 0.5823, 0.863], ["O", 0.934, 0.2977, 0.6705], ["O", 0.6681, 0.7653, 0.2467], ["Nd", 0.1143, 0.383, 0.7228], ["Nd", 0.8614, 0.8317, 0.5039], ["Nd", 0.1878, 0.4999, 0.5031], ["O", 0.3368, 0.4659, 0.7561], ["O", 0.7079, 0.6576, 0.3513], ["O", 0.8618, 0.9539, 0.3403], ["O", 0.3525, 0.1397, 0.6835], ["O", 0.1842, 0.2789, 0.6635], ["Nd", 0.6076, 0.0846, 0.6054], ["O", 0.2945, 0.7614, 0.7565], ["Nd", 0.3176, 0.7158, 0.3744], ["O", 0.9413, 0.0681, 0.5011], ["O", 0.825, 0.9104, 0.7987], ["Nd", 0.4869, 0.2619, 0.4893], ["Nd", 0.2018, 0.9351, 0.5785], ["O", 0.0624, 0.0114, 0.8642], ["Nd", 0.3089, 0.7231, 0.6183], ["O", 0.3972, 0.931, 0.572], ["O", 0.1651, 0.5665, 0.8706], ["O", 0.7295, 0.2964, 0.3522], ["Nd", 0.7343, 0.6245, 0.7301], ["O", 0.2973, 0.4047, 0.5381], ["O", 0.1043, 0.1754, 0.2463], ["Nd", 0.9364, 0.7869, 0.3453], ["O", 0.0589, 0.8325, 0.5153], ["O", 0.3676, 0.5992, 0.4443], ["Nd", 0.2094, 0.9615, 0.4359], ["Nd", 0.5403, 0.587, 0.4988], ["Nd", 0.1576, 0.1916, 0.5183], ["Nd", 0.436, 0.3036, 0.7458], ["O", 0.4287, 0.9908, 0.8822], ["Nd", 0.3115, 0.451, 0.8421], ["Nd", 0.1381, 0.0623, 0.6946], ["O", 0.0418, 0.2413, 0.3372], ["Nd", 0.9667, 0.1534, 0.6229], ["O", 0.1465, 0.6229, 0.5574], ["O", 0.8894, 0.2903, 0.2738], ["O", 0.4876, 0.8634, 0.6703], ["O", 0.1725, 0.8612, 0.8274], ["O", 0.3404, 0.3821, 0.3175], ["Nd", 0.3771, 0.4152, 0.624], ["O", 0.1104, 0.3067, 0.4553], ["Nd", 0.9422, 0.3946, 0.8404], ["Nd", 0.975, 0.6242, 0.4791], ["Nd", 0.5096, 0.8273, 0.2567], ["O", 0.5242, 0.8958, 0.4042], ["O", 0.6591, 0.0343, 0.2815], ["O", 0.6612, 0.4148, 0.768], ["Nd", 0.9972, 0.0995, 0.4051], ["Nd", 0.9518, 0.8019, 0.8351], ["Nd", 0.6159, 0.7792, 0.6194], ["O", 0.6759, 0.3045, 0.4576], ["Nd", 0.4682, 0.8604, 0.4934], ["Nd", 0.6252, 0.1155, 0.8282], ["O", 0.9825, 0.4739, 0.7622], ["O", 0.877, 0.5287, 0.552], ["O", 0.9244, 0.5969, 0.3805], ["Nd", 0.953, 0.378, 0.3679], ["O", 0.6621, 0.7966, 0.469], ["Nd", 0.705, 0.4748, 0.3951], ["O", 0.4327, 0.3469, 0.8405], ["O", 0.098, 0.3345, 0.8172], ["Nd", 0.2892, 0.3991, 0.4033], ["Nd", 0.7348, 0.9993, 0.724], ["O", 0.285, 0.0942, 0.515], ["O", 0.7808, 0.0489, 0.8741], ["Nd", 0.6563, 0.8147, 0.8474], ["Nd", 0.6654, 0.8224, 0.3818], ["O", 0.8393, 0.1718, 0.4106], ["Nd", 0.8635, 0.2305, 0.4951], ["O", 0.4897, 0.4191, 0.4344], ["O", 0.8628, 0.5466, 0.6761], ["Nd", 0.0716, 0.6784, 0.7224], ["O", 0.7264, 0.3078, 0.8666], ["O", 0.4309, 0.1231, 0.4123], ["Nd", 0.6218, 0.1217, 0.4072], ["O", 0.2204, 0.1747, 0.4181], ["O", 0.9881, 0.4423, 0.4588], ["O", 0.1866, 0.955, 0.3424], ["Nd", 0.1781, 0.3908, 0.276], ["O", 0.202, 0.8499, 0.6645], ["O", 0.6208, 0.1143, 0.7009], ["Nd", 0.2741, 0.0776, 0.8464], ["Nd", 0.3049, 0.7791, 0.8421], ["O", 0.1456, 0.5623, 0.6712], ["O", 0.4381, 0.1128, 0.2793], ["O", 0.4104, 0.6062, 0.6498], ["Nd", 0.5464, 0.5519, 0.2904], ["O", 0.711, 0.652, 0.8253], ["O", 0.8145, 0.2012, 0.7821], ["O", 0.9466, 0.7628, 0.7504], ["O", 0.9629, 0.0926, 0.7158], ["O", 0.7483, 0.008, 0.6261], ["O", 0.0166, 0.3172, 0.5616], ["O", 0.3742, 0.5724, 0.2398], ["O", 0.4937, 0.7061, 0.3281], ["O", 0.2088, 0.1501, 0.7758], ["O", 0.5771, 0.911, 0.7915], ["O", 0.5758, 0.3841, 0.3133], ["Nd", 0.2511, 0.9258, 0.2667], ["Nd", 0.7764, 0.3288, 0.7124], ["O", 0.3276, 0.8034, 0.291], ["Nd", 0.6706, 0.2359, 0.2723], ["O", 0.7083, 0.6907, 0.5726], ["Nd", 0.4418, 0.6903, 0.7359], ["O", 0.5238, 0.4116, 0.5543], ["Nd", 0.8818, 0.0998, 0.2771], ["Nd", 0.4004, 0.9807, 0.715], ["O", 0.775, 0.6271, 0.4684], ["O", 0.2582, 0.7946, 0.4461], ["O", 0.1808, 0.5012, 0.3501], ["O", 0.5593, 0.4636, 0.6755], ["Nd", 0.9846, 0.1106, 0.8137], ["H", 0.3715, 0.5583, 0.2031], ["H", 0.1285, 0.1511, 0.215], ["H", 0.976, 0.7512, 0.2298], ["H", 0.73, 0.7819, 0.2204], ["H", 0.1624, 0.565, 0.9079], ["H", 0.4379, 0.9884, 0.9191], ["H", 0.9333, 0.593, 0.8983], ["H", 0.7982, 0.0696, 0.9101]]}, "structure_after_r2scan": {"lattice_angstrom": [[12.271, 0.0, 0.0], [-6.135, 10.627, 0.0], [0.0, 0.0, 25.874]], "sites_fractional": [["Mo", 0.1115, 0.6543, 0.0613], ["Te", 0.7781, 0.3213, 0.9899], ["Te", 0.7754, 0.3212, 0.1311], ["Mo", 0.277, 0.9875, 0.06], ["Te", 0.9457, 0.6537, 0.991], ["Te", 0.9429, 0.6558, 0.1291], ["Mo", 0.1112, 0.1555, 0.0595], ["Te", 0.7793, 0.8218, 0.9869], ["Te", 0.7785, 0.8225, 0.1277], ["Mo", 0.2773, 0.4855, 0.0602], ["Te", 0.9439, 0.1562, 0.9901], ["Te", 0.9385, 0.1487, 0.1283], ["Mo", 0.4411, 0.8228, 0.0591], ["Te", 0.1086, 0.4849, 0.9928], ["Te", 0.1108, 0.4856, 0.1307], ["Mo", 0.4429, 0.3228, 0.0589], ["Te", 0.1129, 0.9898, 0.9894], ["Te", 0.1103, 0.9886, 0.1291], ["Mo", 0.6154, 0.6569, 0.0577], ["Te", 0.2763, 0.3215, 0.9891], ["Te", 0.2776, 0.3206, 0.1297], ["Mo", 0.774, 0.9847, 0.0572], ["Te", 0.4432, 0.6548, 0.99], ["Te", 0.4486, 0.6578, 0.1258], ["Mo", 0.6113, 0.1572, 0.0601], ["Te", 0.273, 0.8189, 0.9901], ["Te", 0.2775, 0.8224, 0.1305], ["Mo", 0.777, 0.4862, 0.06], ["Te", 0.4435, 0.1554, 0.9902], ["Te", 0.4437, 0.1568, 0.129], ["Mo", 0.9448, 0.8234, 0.0586], ["Te", 0.6124, 0.487, 0.9892], ["Te", 0.6103, 0.4898, 0.1286], ["Mo", 0.9402, 0.3192, 0.0614], ["Te", 0.6063, 0.9891, 0.99], ["Te", 0.6103, 0.9875, 0.1284], ["O", 0.4319, 0.6615, 0.8302], ["O", 0.4536, 0.1133, 0.7821], ["O", 0.7357, 0.3002, 0.6185], ["O", 0.0394, 0.8145, 0.2679], ["O", 0.6678, 0.7676, 0.7073], ["Nd", 0.7182, 0.4906, 0.5967], ["Nd", 0.6783, 0.452, 0.8449], ["Nd", 0.9884, 0.4658, 0.6066], ["O", 0.6585, 0.0735, 0.5151], ["O", 0.1041, 0.0514, 0.6012], ["Nd", 0.3916, 0.2114, 0.3483], ["O", 0.4737, 0.7211, 0.5532], ["O", 0.0032, 0.9034, 0.4262], ["O", 0.9078, 0.6016, 0.8579], ["O", 0.9533, 0.3016, 0.6714], ["O", 0.6427, 0.7187, 0.2404], ["Nd", 0.1381, 0.405, 0.7168], ["Nd", 0.877, 0.829, 0.5082], ["Nd", 0.1931, 0.4921, 0.5064], ["O", 0.3626, 0.4703, 0.746], ["O", 0.7251, 0.6684, 0.3575], ["O", 0.8757, 0.9597, 0.343], ["O", 0.3733, 0.1385, 0.6781], ["O", 0.2008, 0.2821, 0.6619], ["Nd", 0.6223, 0.0836, 0.6059], ["O", 0.3052, 0.7605, 0.7487], ["Nd", 0.3368, 0.7207, 0.3822], ["O", 0.9533, 0.0634, 0.5029], ["O", 0.8433, 0.9259, 0.7993], ["Nd", 0.4727, 0.2784, 0.4871], ["Nd", 0.2162, 0.9388, 0.5786], ["O", 0.0797, 0.0177, 0.8577], ["Nd", 0.3212, 0.7261, 0.6175], ["O", 0.4087, 0.9341, 0.572], ["O", 0.1402, 0.5895, 0.8706], ["O", 0.7403, 0.2983, 0.3678], ["Nd", 0.7447, 0.6227, 0.7238], ["O", 0.3092, 0.4019, 0.5368], ["O", 0.0792, 0.2092, 0.2331], ["Nd", 0.9423, 0.7847, 0.3537], ["O", 0.0773, 0.835, 0.5158], ["O", 0.3714, 0.6011, 0.4496], ["Nd", 0.2234, 0.9671, 0.4415], ["Nd", 0.5463, 0.5962, 0.501], ["Nd", 0.1684, 0.1907, 0.5219], ["Nd", 0.4572, 0.2987, 0.7397], ["O", 0.434, 0.9821, 0.8734], ["Nd", 0.3381, 0.445, 0.8289], ["Nd", 0.161, 0.0646, 0.6891], ["O", 0.0612, 0.2486, 0.3436], ["Nd", 0.9835, 0.1563, 0.6259], ["O", 0.1606, 0.6231, 0.5566], ["O", 0.8968, 0.3067, 0.2859], ["O", 0.5059, 0.8758, 0.6652], ["O", 0.1793, 0.8598, 0.8157], ["O", 0.3435, 0.3766, 0.3234], ["Nd", 0.3932, 0.4247, 0.6239], ["O", 0.1077, 0.2992, 0.4576], ["Nd", 0.9561, 0.3902, 0.8319], ["Nd", 0.9954, 0.6279, 0.482], ["Nd", 0.5247, 0.8248, 0.2675], ["O", 0.5399, 0.9087, 0.4117], ["O", 0.6727, 0.0347, 0.2808], ["O", 0.6779, 0.4148, 0.761], ["Nd", 0.0138, 0.0996, 0.4088], ["Nd", 0.9572, 0.812, 0.8235], ["Nd", 0.6299, 0.7858, 0.6191], ["O", 0.6641, 0.3172, 0.4677], ["Nd", 0.4714, 0.8629, 0.4977], ["Nd", 0.6362, 0.112, 0.817], ["O", 0.9947, 0.4764, 0.7564], ["O", 0.895, 0.541, 0.5553], ["O", 0.9391, 0.6022, 0.3869], ["Nd", 0.9646, 0.3735, 0.378], ["O", 0.6847, 0.7974, 0.4717], ["Nd", 0.7199, 0.4784, 0.4029], ["O", 0.456, 0.3462, 0.8358], ["O", 0.1234, 0.3477, 0.8134], ["Nd", 0.2916, 0.4008, 0.4077], ["Nd", 0.7554, 0.0012, 0.7233], ["O", 0.2959, 0.0979, 0.5188], ["O", 0.7085, 0.0036, 0.8806], ["Nd", 0.66, 0.8128, 0.8385], ["Nd", 0.6857, 0.8451, 0.3895], ["O", 0.8473, 0.1594, 0.4128], ["Nd", 0.8879, 0.2155, 0.4986], ["O", 0.4995, 0.4387, 0.4305], ["O", 0.8737, 0.5478, 0.6731], ["Nd", 0.0796, 0.686, 0.7178], ["O", 0.7439, 0.3069, 0.8562], ["O", 0.4402, 0.1256, 0.4173], ["Nd", 0.633, 0.1351, 0.426], ["O", 0.2411, 0.1878, 0.4281], ["O", 0.9909, 0.434, 0.4661], ["O", 0.2108, 0.9838, 0.3491], ["Nd", 0.1909, 0.4028, 0.2844], ["O", 0.2131, 0.8582, 0.6636], ["O", 0.6432, 0.1194, 0.7122], ["Nd", 0.2856, 0.0714, 0.8377], ["Nd", 0.3087, 0.7761, 0.8337], ["O", 0.1546, 0.5698, 0.6672], ["O", 0.446, 0.1206, 0.2825], ["O", 0.4207, 0.6145, 0.6483], ["Nd", 0.5526, 0.5533, 0.3062], ["O", 0.7221, 0.6555, 0.8163], ["O", 0.8477, 0.1882, 0.7874], ["O", 0.9565, 0.7745, 0.7399], ["O", 0.9806, 0.0834, 0.712], ["O", 0.7637, 0.0125, 0.6272], ["O", 0.0347, 0.3168, 0.5644], ["O", 0.3838, 0.5746, 0.2489], ["O", 0.5127, 0.7163, 0.3389], ["O", 0.2294, 0.1594, 0.7708], ["O", 0.5825, 0.9022, 0.7832], ["O", 0.5943, 0.3867, 0.3193], ["Nd", 0.2675, 0.9296, 0.2789], ["Nd", 0.7954, 0.3355, 0.708], ["O", 0.3443, 0.8062, 0.2985], ["Nd", 0.6778, 0.2452, 0.2883], ["O", 0.722, 0.6951, 0.574], ["Nd", 0.4585, 0.6984, 0.7325], ["O", 0.5334, 0.4246, 0.5541], ["Nd", 0.8919, 0.1183, 0.288], ["Nd", 0.4138, 0.9785, 0.7115], ["O", 0.8022, 0.6324, 0.4711], ["O", 0.2751, 0.805, 0.449], ["O", 0.1923, 0.5076, 0.3576], ["O", 0.572, 0.4614, 0.6715], ["Nd", 0.0204, 0.1243, 0.8004], ["H", 0.4091, 0.5674, 0.2144], ["H", 0.1208, 0.1613, 0.2278], ["H", 0.9948, 0.7519, 0.2417], ["H", 0.7333, 0.7654, 0.2418], ["H", 0.1779, 0.5623, 0.8967], ["H", 0.4711, 0.9823, 0.9062], ["H", 0.9828, 0.6153, 0.8762], ["H", 0.7852, 0.0568, 0.8995]]}, "definitions": "The barrier for holes is the channel's valence edge less the insulator's, and that for electrons is the insulator's conduction edge less the channel's. By our own rule, the glass's valence edge passes over one filled level for every 20 anions, which in oxides usually puts it 0.2 to 0.7 eV under the highest, and with nitrogen can put it further. Its conduction edge passes over up to as many empty levels that are spread over fewer than ten atoms.", "run_times": ["r²SCAN and HSE06 on the channel in our DFT code, 2 runs (3 to 12 atoms): 17 to 235 s each on 16 vCPUs (AMD EPYC, Intel Xeon).", "melt, quench and vibrations of the glass with PET-MAD, 6 runs (95 atoms): 1,860 to 2,078 s each on 4 vCPUs (AMD EPYC).", "r²SCAN relaxation of the glass in our DFT code, 6 runs (95 atoms): 143 to 691 s each on 16 vCPUs (AMD EPYC, Intel Xeon).", "levels of the glass in our DFT code, once with HSE06 and twice with dielectric-dependent PBE0, 6 runs (95 atoms): 255 to 420 s each on 16 vCPUs (AMD EPYC, Intel Xeon).", "melt and quench of the film with PET-MAD, 16 runs (137 atoms): 1,646 to 2,741 s each on 4 vCPUs (AMD EPYC).", "relaxation of the sheet on the film with PET-MAD and D3, 16 runs (173 atoms): 263 to 683 s each on 4 vCPUs (AMD EPYC, Intel Xeon).", "r²SCAN+rVV10 relaxation of the stack in our DFT code, 16 runs (173 atoms): 135 to 342 s each on 16 vCPUs (AMD EPYC, Intel Xeon)."]}